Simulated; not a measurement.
{"kind": "the pinning of a ferroelectric domain wall by a point defect", "material": "Hf₀.₅Zr₀.₅O₂ (ordered, in planes that alternate along c)", "phase": "the polar orthorhombic phase (Pca2₁), with its long axis a, its polar and spacer layers of oxygen stacked along b, and its polar axis c. Its non-polar parent is taken as the cubic fluorite", "condition": "on its own relaxed lattice", "wall": "180° wall on (010), with the tetragonal pattern kept and the polar layers in register", "domains": "B is A under the operation (−a,b,−c) about a cation's site of the cubic fluorite. The tetragonal pattern is the oxygen columns' alternating shift along a.", "route": "As the wall moves, each oxygen stays within its own tetrahedron of cations.", "defect": "Sr in place of Hf, with a charge of −2", "site": "at (0, 0, 0) of the non-polar parent's cell", "method": "Plane-wave PAW DFT at 0 K, with no applied field and no zero-point energy, in our DFT code, whose builds are named with the runs below. The main method is r²SCAN+rVV10, on whose forces the structures were relaxed. The periodic cell has 216 sites and two walls, and is 45 Å long. Its vectors are held at the clean cell's, midway through a step. The defect repeats every 7.3 Å along the wall, one to 53 Å², and every energy is for that area. A uniform background balances its charge, with no correction. Its images make a charged sheet, whose field can attract a wall that is more polarisable than a domain. One wall was put at 4 places, 5.0 Å apart. At each, the defect began on its own site, wherever the switching had carried that, and its diffusion wasn't searched. Deep in a domain the defect lies 13.9 Å or more from either wall. Each time DFT relaxed it, the learned potential PET-MAD then relaxed 11 shaken copies, and DFT tried the lowest other forms that it found, and those from the wall's other places, if any. PET-MAD also relaxed up to 10 starts each time with one nearby oxygen moved by about 1 Å. DFT tried up to three low forms from those, and any like forms from the other places, short of a hop, which lowered none of the structures. A wall's stated distance leaves out any slide or lean of under a fifth of a step. At its lowest place, the host's moves and any empty site count from a clean cell whose wall lies only about there, which can shift them by 0.1 Å or more. A climbing elastic band joins each place to the next. It began on the clean wall's path, and on another too where PET-MAD found a lower one from other orders of the moving rows. The values in r²SCAN, PBEsol, LDA and HSE06 are single points on the main method's structures, stretched to each one's own lattice, which tend to agree better than separate relaxations would. At this wall the LDA can favour the form halfway through a step, where it usually has no point. So its barriers, which count from a band's ends, can lie far under its highest climbs, as they did by 21 to 69% in three alloys that are rich in Zr. Our DFT code's energies are on a shifted 2×2×1 k-mesh, at a cutoff of 540 eV (510 in HSE06). Its search for lower electronic states was on for each of those points, which were closed shells, without spin.", "numerical_checks": "For 55 cases in AlN, GaN and ZnO, a cell of 1.5 or 2 times the area, with longer columns, changed 54 bindings by 0.012 eV on average (7% of their mean size, and 0.15 eV at most, though some under 0.04 eV rose by half or more), and one by 0.22 eV, or 46% (GaN's N vacancy with a charge of +3, which took another form in the wider cell). But the barrier through the defect, less the clean wall's, fell in 46 of the 47 that have one, on average by about 100% of its mean size, and in nine enough to change its sign. For three defects in PbTiO₃, at 2.25 times the area, those two changes were 27% and 87%. For six at HfO₂'s Pbca wall, at twice the area, they were 7% and 104%, and for a charged vacancy the second changed sign. At another of HfO₂'s (010) walls three bindings fell by 8 to 38%, most for a charged vacancy that had held the wall partway through a step. So barriers, and such bindings, hold only for the cell that is named. Other walls of fluorites, and the niobates, hadn't been compared so. In 16 cases VASP's bindings on the same structures differed by 4% on average. Three times as many shaken copies changed none of 15 defects in AlN, HfO₂ and PbTiO₃ by over 1 meV, but shakes can miss a lower form altogether. Only fluorites can have had such starts, and the method says if they did. ", "series": ["The 180° wall on (010), with the tetragonal pattern kept and the polar layers in register, moving so that each oxygen stays within its own tetrahedron of cations, in Hf₀.₅Zr₀.₅O₂ (ordered, in planes that alternate along c), on its own relaxed lattice, with a defect at (0, 0, 0) of the non-polar parent's cell, in a supercell of 216 sites, changing the defect", "The 180° wall on (010), with the tetragonal pattern kept and the polar layers in register, moving so that each oxygen stays within its own tetrahedron of cations, with Sr in place of a cation, with a charge of −2, at (0, 0, 0) of the non-polar parent's cell, in a supercell of 216 sites, changing the crystal"], "lab_check": "No measured wall energy, barrier or binding energy was found for HfO₂ or ZrO₂, so these values are unchecked. Of the first twelve 180° walls calculated in Hf₀.₅Zr₀.₅O₂, the main method's lowest is the one that is locally Pbca, which is the one that has been imaged (PMC8814215). That is a weak test, since earlier calculations agree. A preprint's line scans find more La at two of HfO₂'s walls than in the domains (arXiv:2603.15041), and our mark, set beforehand, was that La paired with a vacancy binds by over 0.05 eV at more than half of the walls. It does so at four of the six that were calculated, one of them by only 0.07 eV, and the other two give no binding, since the vacancy hops. That too is weak, as it tests only a sign, and our rule for telling a hop was settled after those runs.", "doubts": ["Some of these results are doubtful; see the notes after them."], "frame": "The wall lies in the xy plane, with the domain A above it and B below, and a step moves it upwards, so that B grows. From the non-polar parent, A's cations are shifted against its anions towards +x, and B's towards −x, and at a 90° wall both towards +z as well. A row is a line of atoms along x.", "meanings": "The binding energy is how far the lowest of the wall's places lies below the defect deep in the domain that it prefers. It's about zero or negative for a defect that repels the wall. The highest climb is the largest rise from any place to a later one as the wall passes, where steps beyond those calculated are taken to have the clean barrier.", "binding_energy_eV": {"r²SCAN+rVV10": 0.202, "r²SCAN": 0.166, "PBEsol": 0.223, "LDA": 0.35, "HSE06": 0.195}, "energy_deep_in_B_less_that_deep_in_A_eV": {"r²SCAN+rVV10": 0.0, "r²SCAN": -0.001, "PBEsol": 0.0, "LDA": 0.001, "HSE06": -0.003}, "clean_wall's_barrier_eV": {"r²SCAN+rVV10": 0.141, "r²SCAN": 0.158, "PBEsol": 0.127, "LDA": 0.08, "HSE06": 0.145}, "highest_climb_to_pass_the_defect_upwards_and_downwards_eV": {"r²SCAN+rVV10": [0.349, 0.399], "r²SCAN": [0.324, 0.342], "PBEsol": [0.359, 0.398], "LDA": [0.476, 0.526], "HSE06": [0.34, 0.343]}, "as_the_wall_passes": {"energies_eV": {"r²SCAN+rVV10": [0.0, 0.02, 0.197, -0.202, 0.058, 0.048, 0.147, -0.194, 0.0], "r²SCAN": [0.0, 0.018, 0.175, -0.16, 0.048, 0.049, 0.14, -0.167, -0.001], "PBEsol": [0.0, 0.014, 0.175, -0.223, 0.052, 0.048, 0.137, -0.2, 0.0], "LDA": [0.0, 0.014, 0.176, -0.35, 0.049, 0.05, 0.127, -0.263, 0.001], "HSE06": [0.0, 0.012, 0.14, -0.197, 0.037, 0.042, 0.121, -0.18, -0.003]}}, "in_r²SCAN+rVV10": {"clean_wall_energy_mJ_per_m2": 368, "single_domain": {"lattice_Å": {"a": 5.251, "b": 5.039, "c": 5.063}, "change_of_polarisation_as_the_wall_passes_by_Berry_phases_µC_per_cm2": 107.8}, "deep_in_A": {"Sr in place of Hf": {"distances_to_the_nearest_counter_ions_Å": [2.27, 2.33, 2.39, 2.42, 2.44, 2.47, 2.47, 3.13], "Bader_charge": 1.58}, "furthest_move_of_a_host_atom": "O, by 0.37 Å"}, "deep_in_B": {"Sr in place of Hf": {"distances_to_the_nearest_counter_ions_Å": [2.27, 2.33, 2.39, 2.42, 2.44, 2.47, 2.47, 3.13], "Bader_charge": 1.58}, "furthest_move_of_a_host_atom": "O, by 0.37 Å"}, "at_the_lowest_of_the_wall's_places": {"Sr in place of Hf": {"distances_to_the_nearest_counter_ions_Å": [2.32, 2.38, 2.39, 2.41, 2.47, 2.47, 2.5, 2.53], "Bader_charge": 1.58}, "furthest_move_of_a_host_atom": "O, by 0.37 Å"}}, "from_the_last_filled_level_to_the_first_empty_one_on_the_k-mesh_deep_in_A_deep_in_B_and_at_the_lowest_place_eV": {"about": "The charged sheet bends the bands across this cell, which can narrow these by 1 eV or more, and in a squat cell its images can widen them. So they're neither the crystal's gap nor a lone defect's level.", "r²SCAN+rVV10": [3.76, 3.76, 3.56], "HSE06": [4.75, 4.75, 4.56], "with_the_walls_and_no_defect": {"r²SCAN+rVV10": 4.5, "HSE06": 5.62}}, "structure_in_r²SCAN+rVV10": {"about": "The atoms within 3.9 Å of the defect at the lowest of the wall's places, in Å from it.", "atoms": ["Sr 0.000 0.000 0.000", "O -1.396 -1.322 1.295", "O -1.407 1.239 -1.472", "O 1.417 -1.290 -1.423", "O 1.284 1.261 1.601", "O 1.313 1.568 -1.377", "O 1.306 -1.661 1.281", "O -1.426 1.464 1.442", "O -1.328 -1.672 -1.353", "Zr 2.415 -0.202 2.493", "Zr 2.498 0.014 -2.516", "Zr -2.554 -0.063 -2.502", "Hf -0.077 -2.616 2.450", "Zr -2.497 2.577 -0.011", "Hf -0.044 2.617 -2.481", "Zr -2.619 -0.213 2.477", "Zr 2.552 2.556 0.046", "Hf -0.070 2.675 2.470", "Hf 0.037 -2.682 -2.464", "Zr -2.511 -2.695 0.046", "O 0.657 -0.839 3.547", "Zr 2.566 -2.674 -0.011"]}, "notes_on_the_results": {"doubts": ["At 1 of its places the flat wall was no minimum, and all or part of it moved with no barrier.", "At its lowest place the wall is partway through a step. Holding it there costs more for a larger area, so the binding depends on the defects' spacing."]}, "run_times": ["r²SCAN+rVV10 relaxation of the unit cell in our DFT code, with starts or steps proposed by the learned potential PET-MAD, and its Berry phases (12 atoms): 55 s on 8 vCPUs (AMD EPYC).", "r²SCAN+rVV10 relaxations and elastic bands of a clean wall in our DFT code, with starts or steps proposed by the learned potential PET-MAD (108 atoms): 3,581 s on 8 vCPUs (AMD EPYC).", "r²SCAN+rVV10 single points in our DFT code, with a search for lower electronic states (108 atoms): 784 s on 8 vCPUs (AMD EPYC).", "r²SCAN+rVV10 relaxations and elastic bands of the clean wall in the defect's cell, in our DFT code, with starts or steps proposed by the learned potential PET-MAD (216 atoms): 1,965 s on 32 vCPUs (AMD EPYC).", "r²SCAN+rVV10 relaxations of the defect with the wall at one place, in our DFT code, with starts or steps proposed by the learned potential PET-MAD, 6 runs (216 atoms): 492 to 1,542 s each on 16 vCPUs (AMD EPYC, Intel Xeon).", "r²SCAN+rVV10 relaxations in our DFT code, where the defect's forms at the wall's places differed, from each other's (216 atoms): 2,403 s on 16 vCPUs (Intel Xeon).", "a search by the learned potential PET-MAD for forms of the defect with one anion moved far, and r²SCAN+rVV10 relaxations in our DFT code of any low ones, 6 runs: 93 to 218 s each on 16 vCPUs (AMD EPYC, Intel Xeon).", "r²SCAN+rVV10 elastic bands of one step of the wall, in our DFT code, with starts or steps proposed by the learned potential PET-MAD, 3 runs (216 atoms): 2,066 to 5,034 s each on 16 vCPUs (AMD EPYC, Intel Xeon).", "r²SCAN+rVV10 single points in our DFT code, with a search for lower electronic states, 2 runs (216 atoms): 1,004 to 2,851 s each on 16 vCPUs (AMD EPYC).", "r²SCAN relaxation of the unit cell in our DFT code, with starts or steps proposed by the learned potential PET-MAD, and its Berry phases (12 atoms): 61 s on 8 vCPUs (AMD EPYC).", "r²SCAN single points in our DFT code, with a search for lower electronic states, 2 runs (216 atoms): 987 to 2,440 s each on 16 vCPUs (AMD EPYC, Intel Xeon).", "PBEsol relaxation of the unit cell in our DFT code, with starts or steps proposed by the learned potential PET-MAD, and its Berry phases (12 atoms): 62 s on 8 vCPUs (AMD EPYC).", "PBEsol single points in our DFT code, with a search for lower electronic states, 2 runs (216 atoms): 329 to 645 s each on 16 vCPUs (Intel Xeon).", "LDA relaxation of the unit cell in our DFT code, with starts or steps proposed by the learned potential PET-MAD, and its Berry phases (12 atoms): 55 s on 8 vCPUs (AMD EPYC).", "LDA single points in our DFT code, with a search for lower electronic states, 2 runs (216 atoms): 239 to 521 s each on 16 vCPUs (AMD EPYC).", "HSE06 relaxation of the unit cell in our DFT code, with starts or steps proposed by the learned potential PET-MAD (12 atoms): 60 s on 8 vCPUs (AMD EPYC).", "HSE06 single points in our DFT code, with a search for lower electronic states (216 atoms): 147 s on one H200.", "HSE06 single points in our DFT code, with a search for lower electronic states (216 atoms): 12,554 s on 32 vCPUs (Intel Xeon)."]}